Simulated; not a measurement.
{"formula": "La2Pt3CuSb4", "space_group": "P-4m2", "property": "orbital make-up of the electronic states", "method": {"name": "r²SCAN, with Löwdin's projections of the states", "program": "our DFT code", "known_error": "In our tests on 61 crystals, our DFT code and VASP agreed within 0.05 eV on a centre and 1 point on a share nine times in ten, but another choice of orbitals often changes a share by 10 to 60% of itself, and typically moves a centre by 0.1 eV, or by 0.3 for an early metal's d and 0.7 for a metal's p."}, "notes": ["Our DFT code projects the states on free atoms' orbitals, made orthogonal by Löwdin's method, and our own script averages over energy, so counts and shares are approximate.", "A shell's centre is the mean energy of the middle 80% of its filled states, over all its element's atoms, and its marks are the means around their 10% and 90% points. Its count includes its share of the bonds, so a formally empty shell has one too.", "Energies are from the Fermi level, and states are counted down to −12 eV, or −17 for La 5d, Sb 5s and Sb 5p. A shell may have gaps between its marks, so its centre is a mean and needn't be a level. Weight in a distant band can pull a mark far out, and the centre too.", "Densities of states are of both spins, and are converged to about 5%, except beside narrow peaks and in dips. Those at the Fermi level are averaged over about 0.1 eV, so beside a steep edge they take in its tail.", "The rest of the states lies in shells that aren't named, such as most elements' outer s, or in no orbital, as between the atoms. Most metals' empty p shells aren't projected on, so their neighbours' counts and shares take in part of that weight.", "The d shell of La is wide enough to take in part of the neighbours' states, so its weight in the filled states and at the Fermi level can be too high.", "The f shell of La is empty in the free atom, so its count is mixed in from other states, and its weight in the filled states and at the Fermi level depends much on the projection.", "These states are calculated without spin–orbit coupling, which would split Pt 5d and Sb 5p."], "values": {"filled_shells": {"La 5d": {"electrons_per_atom": 2.2, "centre_eV": -2.77, "lower_mark_eV": -8.1, "upper_mark_eV": -0.5}, "La 4f": {"electrons_per_atom": 0.2, "centre_eV": -1.77, "lower_mark_eV": -5.0, "upper_mark_eV": -0.2}, "Pt 5d": {"electrons_per_atom": 9.1, "centre_eV": -3.97, "lower_mark_eV": -5.7, "upper_mark_eV": -1.9}, "Cu 3d": {"electrons_per_atom": 9.8, "centre_eV": -3.31, "lower_mark_eV": -4.1, "upper_mark_eV": -2.4}, "Sb 5s": {"electrons_per_atom": 1.6, "centre_eV": -10.19, "lower_mark_eV": -11.9, "upper_mark_eV": -3.5}, "Sb 5p": {"electrons_per_atom": 3.4, "centre_eV": -4.1, "lower_mark_eV": -6.6, "upper_mark_eV": -1.0}}, "states_at_the_fermi_level_per_eV_per_atom": 0.28, "mean_states_per_eV_per_atom_in_ranges_from_the_fermi_level": {"−1.5 to 0 eV": 0.45, "−0.3 to 0 eV": 0.31, "0 to 0.3 eV": 0.27, "0 to 1.5 eV": 0.56}, "shares_at_the_fermi_level_percent": {"Sb 5p": 33, "La 5d": 24, "Pt 5d": 20, "La 4f": 7, "Sb 5s": 4, "Cu 3d": 3, "the rest": 10}, "states_at_the_fermi_level_per_eV_per_atom_of_its_element": {"La 5d": 0.34, "La 4f": 0.096, "Pt 5d": 0.19, "Cu 3d": 0.077, "Sb 5s": 0.027, "Sb 5p": 0.23}}, "structure": {"cell": {"a": 4.673, "c": 10.437}, "sites": [["La", "2g", 0, 0.5, 0.2377], ["Pt", "1a", 0, 0, 0], ["Pt", "2g", 0, 0.5, 0.6242], ["Cu", "1b", 0.5, 0.5, 0], ["Sb", "1c", 0.5, 0.5, 0.5], ["Sb", "1d", 0, 0, 0.5], ["Sb", "2g", 0, 0.5, 0.8752]], "relaxed_in": "r²SCAN", "starting_structure": "a calculated one from the Alexandria database"}, "ground_state": {"method": "r²SCAN", "program": "our DFT code", "energy_above_hull_meV_per_atom": 66, "magnetic_order": "none"}, "notes_on_the_results": {"notes": ["Within 1.5 eV of the Fermi level the density of states, per eV and atom and averaged over about 0.1 eV, is highest (2.73) at the upper end of that range. Within 1.5 eV of the Fermi level it is lowest (0.26) at +0.15 eV."]}, "run_times": {"this_property": ["Our DFT code, r²SCAN single point with density of states (10 atoms, 256 k-points, 1,372-point k-mesh for the density of states): 46 s on 16 vCPUs (AMD EPYC)."]}}